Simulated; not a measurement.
{"formula": "In5Se8", "space_group": "F-43m", "property": "Bader charges", "method": {"name": "r²SCAN+rVV10, with Bader's analysis of the density", "program": "our DFT code", "known_error": "In our tests on over 100 crystals, our DFT code's and VASP's mean charges of an element differed by 0.01 e in the median, and by about 0.3 e at most, in perchlorates, where our DFT code's match a calculation with all the electrons."}, "notes": ["Sites are numbered by element in the order of the structure's list, and are given only where an element's atoms differ by 0.05 e or more.", "A Bader charge is not an oxidation state: in a salt it's usually smaller, and in an alloy it also counts how the atoms share the space.", "Our own script averages the atoms' charges, and gives any maximum of the density on a bond between two like atoms of a non-metal or metalloid to those atoms.", "Electrons between the atoms, as in an electride, count as an atom's unless the density has a maximum there."], "caution": "The crystal's structure or ground state is in some doubt; see the notes after the results.", "values": {"mean_charges_e": {"In": 1.22, "Se": -0.76}, "charges_of_unlike_sites_e": {"Se1": -0.81, "Se2": -0.71}, "mean_basin_volumes_Å3": {"In": 17.6, "Se": 32.4}}, "structure": {"cell": {"a": 11.156}, "sites": [["In", "4a", 0, 0, 0], ["In", "16e", 0.3845, 0.3845, 0.3845], ["Se", "16e", 0.1346, 0.1346, 0.1346], ["Se", "16e", 0.6261, 0.6261, 0.6261]], "relaxed_in": "r²SCAN+rVV10", "starting_structure": "a calculated one from the Alexandria database"}, "ground_state": {"method": "r²SCAN+rVV10", "program": "our DFT code", "energy_above_hull_meV_per_atom": 62, "magnetic_order": "ferromagnetic", "kind_of_order_is_decided_in_this_method": false}, "notes_on_the_results": {"notes": ["The remaining notes are on the crystal's structure and ground state.", "The magnetic order is undecided, since no order with opposed spins was tried. DFT often gives a metal weak moments that the real one lacks, so this one's may not be real."]}, "run_times": {"this_property": ["Our DFT code, r²SCAN+rVV10 single point with Bader charges (13 atoms, 7×7×7 k-mesh, spin-polarised): 52 s on 16 vCPUs (AMD EPYC)."]}}